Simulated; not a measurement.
{"property": "formation energy of a set of charged defects, by several methods", "host": "MgS", "host_structure": "rock-salt", "defect": "Schottky pair", "definition": "The energy to make a vacancy of Mg and one of S, whose ions go to extend the crystal, with the defects far apart and fully charged.", "in_every_method": "The structures are r²SCAN's, in fixed supercells on the host's r²SCAN lattice, and the other methods' values are at those. A method shares the doubts of those that it builds on. There is no zero-point, thermal or spin–orbit term, and the two functionals have no added dispersion term. The supercells have no spin polarisation.", "check_against_measurements": "The measured energies were of five alkali halides and three fluorite-type fluorides, and are themselves unsure by 0.1 to 0.3 eV. None was of doubly charged defects, for which the error from the cell's size is likely to be several times as large.", "methods": [{"method": "r²SCAN", "program": "dft", "how": "Plane-wave PAW DFT at 520 eV, in 216 sites. The structures were relaxed with Γ alone, and the value is from single points with one mean-value k-point. It includes 0.72 eV for the periodic images, as point charges in r²SCAN's static permittivity of 14.5.", "known_error": "It missed 8 measured pair energies of halides by 0.20 eV on average (at worst 0.31 too low).", "formation_energy_eV": 3.97}, {"method": "HSE06", "program": "dft", "how": "r²SCAN's value, plus the change from r²SCAN to HSE06 in self-consistent single points, in 64 sites at 520 eV with one mean-value k-point.", "known_error": "It missed 8 measured pair energies of halides by 0.32 eV on average (at worst 0.52 too low).", "formation_energy_eV": 3.83}, {"method": "RPA+ on r²SCAN's orbitals", "program": "dft", "how": "r²SCAN's value, plus the change from r²SCAN to exact exchange with random-phase correlation and a local short-range correction, evaluated once on r²SCAN's orbitals. That is for the whole cell of 64 sites at 500 eV, without the cores' correlation, at the one k-point (½, ½, 0).", "known_error": "It missed 8 measured pair energies of halides by 0.12 eV on average (at worst 0.31 too high).", "formation_energy_eV": 4.07, "each_run_with_its_scf": ["10.2 minutes on 32 vCPUs, with 15 GiB", "9.2 minutes on 32 vCPUs, with 15 GiB", "10.7 minutes on 32 vCPUs, with 16 GiB"]}, {"method": "RPA+ on HSE06's orbitals", "program": "dft", "how": "HSE06's value, plus the change from HSE06 to exact exchange with random-phase correlation and a local short-range correction, evaluated once on HSE06's orbitals. That is for the whole cell of 64 sites at 500 eV, without the cores' correlation, at the one k-point (½, ½, 0).", "known_error": "It missed 8 measured pair energies of halides by 0.12 eV on average (at worst 0.31 too high).", "formation_energy_eV": 4.08, "each_run_with_its_scf": ["12.1 minutes on 32 vCPUs, with 17 GiB", "12.1 minutes on 32 vCPUs, with 17 GiB", "14.4 minutes on 32 vCPUs, with 18 GiB"]}, {"method": "CCSD(T) embedded in RPA+", "program": "dft", "how": "The value in RPA+ on HSE06's orbitals, plus the change when coupled cluster with singles, doubles and perturbative triples replaces it for 56 electrons on and around 1 Mg and 6 S, and in turn for 56 electrons on and around 1 S and 6 Mg in the perfect crystal, and for the same region with its defect, in the same cell and at the same k-point. It keeps about 8 to 11 virtual natural orbitals for each occupied one, with an MP2 correction for more. The rest of the crystal stays in RPA+. The change for the ions that go to extend the crystal is from its whole cubic cell at (½, ½, ½).", "known_error": "It missed 8 measured pair energies of halides by 0.26 eV on average (at worst 0.57 too low). That is further than RPA+ or r²SCAN, partly from its few virtual orbitals: 18 for each occupied one raised NaCl's by 0.27 eV, though 20 hardly moved LiF's.", "doubts": ["Some of these results are doubtful; see the notes after them."], "formation_energy_eV": 3.61, "each_run_with_its_scf_and_rpa": ["31.8 minutes on 32 vCPUs, with 32 GiB", "28.6 minutes on 32 vCPUs, with 29 GiB", "31.4 minutes on 32 vCPUs, with 38 GiB", "29.2 minutes on 32 vCPUs, with 29 GiB", "0.2 minutes on 32 vCPUs, with 3 GiB", "6.2 minutes on 32 vCPUs, with 36 GiB"], "notes_on_the_results": {"doubts": ["It changes RPA+ by unusually much, and no larger region or basis confirmed that.", "The program warned of coarse_exchange_mesh, as given below."]}}], "warnings_in_those_runs": {"correlation_precision": "With these settings, the correlated method runs partly below double precision.", "coarse_exchange_mesh": "The k-mesh's supercell is only 5.2 Å across, which is too little for exact exchange."}, "structures": {"about": "r²SCAN's places in the smaller cell, in Å, of the atoms near the change, in the perfect crystal and then with each defect. A star marks CCSD(T)'s region.", "unit_cell_ang": [[5.203, 0.0, 0.0], [0.0, 5.203, 0.0], [0.0, 0.0, 5.203]], "supercell_ang": [[10.406, 0.0, 0.0], [0.0, 10.406, 0.0], [0.0, 0.0, 10.406]], "atoms": [["Mg* 0.00 0.00 0.00 → absent", "S* 0.00 0.00 -2.60 → 0.00 0.00 -2.71", "S* 0.00 -2.60 0.00 → 0.00 -2.71 0.00", "S* -2.60 0.00 0.00 → -2.71 0.00 0.00", "S* 2.60 0.00 0.00 → 2.71 0.00 0.00", "S* 0.00 0.00 2.60 → 0.00 0.00 2.71", "S* 0.00 2.60 0.00 → 0.00 2.71 0.00"], ["S* 0.00 0.00 0.00 → absent", "Mg* 0.00 0.00 -2.60 → 0.00 0.00 -2.80", "Mg* 0.00 -2.60 0.00 → 0.00 -2.80 0.00", "Mg* 2.60 0.00 0.00 → 2.81 0.00 0.00", "Mg* -2.60 0.00 0.00 → -2.80 0.00 0.00", "Mg* 0.00 0.00 2.60 → 0.00 0.00 2.80", "Mg* 0.00 2.60 0.00 → 0.00 2.80 0.00"]]}, "run_times": ["r²SCAN relaxation of the crystal, in the DFT code (8 atoms): 12 s on 16 vCPUs (AMD EPYC).", "r²SCAN relaxation, in the DFT code, 4 runs (63 to 215 atoms): 11 to 54 s each on 16 vCPUs (AMD EPYC).", "r²SCAN single point, in the DFT code, 6 runs (63 to 216 atoms): 7 to 48 s each on 16 vCPUs (AMD EPYC).", "HSE06 single point, in the DFT code, 3 runs (63 to 64 atoms): 29 to 39 s each on 16 vCPUs (AMD EPYC).", "RPA+ single point on r²SCAN's orbitals, in the DFT code, 3 runs (63 to 64 atoms): 550 to 640 s each on 32 vCPUs (AMD EPYC).", "RPA+ single point on HSE06's orbitals, in the DFT code, 4 runs (8 to 64 atoms): 12 to 870 s each on 32 vCPUs (AMD EPYC).", "CCSD(T) within RPA+ single point on HSE06's orbitals, in the DFT code, 5 runs (8 to 64 atoms): 375 to 1,909 s each on 32 vCPUs (AMD EPYC)."]}